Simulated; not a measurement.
{"formula": "ScCo4Pd", "space_group": "F-43m", "property": "magnetic moments under pressure", "method": {"name": "r²SCAN, from cells of slightly less and more volume with the shape and atoms relaxed, at 0 K", "program": "dft", "known_error": "In our tests of r²SCAN on three strongly magnetic metals, the net moment's fall with pressure was within 12% of the measured one in two of them, but three times too small in YFe₂, and in 29 crystals whose d ln m/d ln V was 1 or more, another meta-GGA found no magnetic order in half, and typically differed by a factor of two in the rest."}, "notes": ["The remaining notes are on the crystal's structure and ground state.", "r²SCAN puts the magnetic metals Cr, Fe and Co too low in energy beside many of their compounds, so one that has been made can seem unstable, most of all where that element is among its competing phases.", "r²SCAN can give a metal moments that are too large, or that the real one lacks, and can choose the wrong order."], "structure": {"cell": {"a": 6.786}, "sites": [["Sc", "4a", 0, 0, 0], ["Co", "16e", 0.6256, 0.6256, 0.6256], ["Pd", "4c", 0.25, 0.25, 0.25]], "relaxed_in": "r²SCAN", "starting_structure": "a calculated one from the Alexandria database"}, "values": {"log_moment_slope_with_log_volume": 0.54, "hydrostatic_bulk_modulus_GPa": 170}, "ground_state": {"method": "r²SCAN", "program": "dft", "energy_above_hull_meV_per_atom": 90, "magnetic_order": "ferromagnetic"}, "notes_on_the_results": {"notes": ["With 2% less and more volume (steps of 0.02 in ln V), and the shape and atoms relaxed, in the same magnetic order, the pressure changes by +3.57 and −3.22 GPa, which is a bulk modulus of 170 GPa.", "The integral of the spin density's size, which is 1.51 μB per atom, changes by −1.06% when squeezed and by +1.08% when stretched, so d ln m/d ln V is 0.54. The net moment changes by −0.020 and +0.028 μB per formula unit."]}, "run_times": {"this_property": ["r²SCAN relaxation in a fixed cell, 3 runs (6 atoms, 11×11×11 k-mesh, spin-polarised, 3 steps): 13 to 14 s each on 16 vCPUs (Intel Xeon), summing to 40 s."]}}